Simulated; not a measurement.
{"molecule": "Ir(C5Me5)(cod)", "what": "How (1,5-cyclooctadiene)(pentamethylcyclopentadienyl)iridium ionises, takes up an electron and breaks into ions, in the gas", "formula": "C18H27Ir", "ligands": {"C5Me5": "pentamethylcyclopentadienyl", "cod": "1,5-cyclooctadiene"}, "about": "Each species is calculated as one molecule in vacuum, in its lowest form found. Molecules are chosen to fill series, and some have never been made.", "series": ["The ions of Ir(cod)X, in the gas", "The ions of Ir(C5Me5)L (L neutral), in the gas", "Ions by the loss of X from Ir(cod)X, in the gas", "Ions by the loss of C5Me5 from Ir(C5Me5)L (L neutral), in the gas", "Ions by the loss of cod from Ir(cod)X, in the gas", "Ions by the loss of L from Ir(C5Me5)L (L neutral), in the gas"], "method": {"program": "PySCF 2.15.1, with density fitting. Our own code converges most of its orbitals, by direct minimisation, moves the atoms, and does some of its sums in a faster order.", "structures": "Relaxed in ωB97X-D3(BJ) and def2-TZVP (def2-SVP on C and H past 12 atoms), with core potentials beyond Kr, and with diffuse s and p functions for an anion. Differences of its forces gave the harmonic vibrations. Hirshfeld's charges and spins rest on spherical, spin-restricted Hartree–Fock atoms in their ground configurations, with fractional fillings.", "search": "A neutral's shapes, conformers and spins were searched with the learned potential OrbMol-v2, and then with DFT. Each ion was relaxed in its likely spins, first in def2-SVP, from the neutral's structure, from forms that the potential proposed and, with up to 8 atoms, from stretched and bent ones. It's the lowest form that any start reached, even if its bonds changed. Other isomers weren't searched for, and may lie lower.", "energies": "Differences of single points on those structures, with all electrons and scalar relativity (X2C), in x2c-TZVPPall with diffuse s, p and d functions (on H, x2c-TZVPall with a diffuse s). Each electronic state is the lowest found in ωB97X-D3(BJ), and the other methods start from it. Open shells are unrestricted, and so is a singlet where that was found to lower it. The main method is ωB97M-V, whose VV10 term is added after convergence, and B2GP-PLYP is a double hybrid. Each species has the spin that is lowest in ωB97M-V, unless all three other functionals put another lower. PBE0, and r²SCAN more so, tend to spread a hole or an extra electron too widely, which makes such ions too stable. An anion counts only if it holds its electron, in ωB97M-V and at its own structure, since the energy of one that doesn't depends on the basis.", "shared_terms": "Every method's value includes the same spin–orbit shift, from two-component X2C with Boettger's screening, in a split-valence basis, with 30% exact and 70% non-collinear Slater exchange, whose spin part is scaled where a transition metal's spin would otherwise change. In tests that scaling itself lowered a state by up to 0.14 eV (2% of an ionisation energy), and which states had it isn't recorded. The shift can also miss much of a degenerate level's lowering, which matters most in small radicals of heavy metals. Adiabatic values and thresholds are for 0 K, with the same unscaled zero-point energies. Vertical ones have none. An affinity is positive where the anion lies below the neutral.", "neutrals_whose_search_was_refined_in_PBE0-D3(BJ)_in_dft": ["Ir(C5Me5)(cod)", "Ir(cod)", "C5Me5", "Ir(C5Me5)", "cod"]}, "checks_against_measurements": ["On 24 measured vertical ionisation energies of transition metals' compounds (d⁰ and d¹⁰ halides and oxides, metallocenes and two carbonyls), ωB97M-V is off by a mean of 0.22 eV (2.3%), which passes the limit of 5% that was set beforehand, as do its trends. It had no case like this one, so this counts as unchecked.", "On 23 measured adiabatic ionisation energies of transition metals' compounds (small oxides, carbonyls, Cp compounds and three monofluorides), ωB97M-V is off by a mean of 0.22 eV (2.9%), which passes the limit of 5% that was set beforehand, as do its trends. It had no case like this one, so this counts as unchecked.", "On 16 measured thresholds of dissociative ionisation (of halomethanes, three hydrides and three carbonyls), ωB97M-V is off by a mean of 0.25 eV (2.1%), which passes the limit of 3% that was set beforehand, as do its trends. It had no case like this one, so this counts as unchecked.", "Vertical affinities and the other thresholds have no check of their own."], "check_of_the_search": "120 of these molecules, of up to 25 atoms, were drawn at random and calculated again from other starts, with twice the search. Of 63 main-group ones, 59 kept their ionisation energies and adiabatic affinity within 0.05 eV (about 0.5% of an ionisation energy), and in 1 a value changed by over 0.2 eV or only one search found the ion. Of 57 with a transition metal, 54 kept their ionisation energies and adiabatic affinity within 0.05 eV (about 0.5% of an ionisation energy), and in none a value changed by over 0.2 eV or only one search found the ion.", "check_in_a_second_code": "Psi4 1.11 repeated ωB97M-V's single points for 56 small molecules drawn at random, from its own first guess and with no search for the electronic state. Of 99 adiabatic ionisation energies and affinities, 88 agree within 0.02 eV (about 0.2% of an ionisation energy, or 1% of an affinity), and 9 differ by over 0.1 eV. In 8 of those Psi4's total energies are the higher, as they would be if it stopped in a higher state. The median difference is 0.3 meV. ", "doubts": ["Some of these results are doubtful; see the notes after them."], "ionisation": {"vertical_ionisation_energy": {"eV": {"ωB97M-V": 6.68, "PBE0-D3(BJ)": 6.5, "r²SCAN-D4": 6.4, "B2GP-PLYP-D3(BJ)": 6.6}, "agreement": "They agree on its sign, and span 0.28 eV (4% of ωB97M-V's).", "of_which_eV": {"spin–orbit": -0.03}}, "adiabatic_ionisation_energy": {"eV": {"ωB97M-V": 6.21, "PBE0-D3(BJ)": 6.13, "r²SCAN-D4": 6.06, "B2GP-PLYP-D3(BJ)": 6.23}, "agreement": "They agree on its sign, and span 0.17 eV (3% of ωB97M-V's).", "of_which_eV": {"zero-point": 0.02, "spin–orbit": -0.03}}, "the_ion's_relaxation_from_the_neutral's_structure_in_ωB97M-V_eV": -0.49, "the_orbital_that_is_emptied_in_ωB97M-V": {"percent_on": {"C 2p": 74, "Ir 5d": 13, "H 1s": 9}, "rms_radius_Å": 2.4, "without_that_electron_it_is_a": "doublet"}}, "attachment": {"notes": ["At the neutral's structure, Ir(C5Me5)(cod)⁻ isn't bound in these calculations, so no vertical affinity is given.", "No form of Ir(C5Me5)(cod)⁻ was found that holds its electron and lies less than 1 eV above Ir(C5Me5)(cod), in ωB97X-D3(BJ) and without zero-point energy."]}, "breaking": {"a_threshold_is": "The least energy that an electron has to bring, for two parts at rest in their lowest forms. An ion can appear later than that, since no barrier or rate of breaking is calculated, and attachment happens only at the molecule's resonances, which aren't calculated either. A negative threshold means that the step gives out energy. To break a bond into neutrals or an ion pair, an electron usually has to excite the molecule first, which can take several eV more than the energy given. Only the breaks that are listed were calculated, and another, such as one within a ligand or the loss of H2 or HX, may need less.", "breaks": [{"parts": [{"species": "Ir(cod)", "name": "(1,5-cyclooctadiene)iridium", "spins": {"Ir(cod)": "doublet", "Ir(cod)⁺": "singlet", "Ir(cod)⁻": "triplet"}, "in_ωB97M-V_eV": {"adiabatic ionisation energy": 5.85, "adiabatic electron affinity": 0.38}}, {"species": "C5Me5", "name": "pentamethylcyclopentadienyl radical", "spins": {"C5Me5": "doublet", "C5Me5⁺": "triplet", "C5Me5⁻": "singlet"}, "in_ωB97M-V_eV": {"adiabatic ionisation energy": 6.84, "adiabatic electron affinity": 1.26}}], "thresholds": [{"bond dissociation energy at 0 K": "Ir(C5Me5)(cod) → Ir(cod) + C5Me5", "eV": {"ωB97M-V": 5.19, "PBE0-D3(BJ)": 4.98, "r²SCAN-D4": 4.79, "B2GP-PLYP-D3(BJ)": 5.46}, "agreement": "They agree on its sign, and span 0.67 eV (13% of ωB97M-V's).", "of_which_eV": {"zero-point": -0.21, "spin–orbit": 0.08}}, {"dissociative ionisation": "e⁻ + Ir(C5Me5)(cod) → Ir(cod)⁺ + C5Me5 + 2 e⁻", "eV": {"ωB97M-V": 11.04, "PBE0-D3(BJ)": 10.78, "r²SCAN-D4": 10.59, "B2GP-PLYP-D3(BJ)": 11.24}, "agreement": "They agree on its sign, and span 0.65 eV (6% of ωB97M-V's).", "of_which_eV": {"zero-point": -0.14, "spin–orbit": 0.1}, "dissociation_energy_of_Ir(C5Me5)(cod)⁺_into_these_in_ωB97M-V_eV": 4.82}, {"dissociative ionisation": "e⁻ + Ir(C5Me5)(cod) → Ir(cod) + C5Me5⁺ + 2 e⁻", "eV": {"ωB97M-V": 12.03, "PBE0-D3(BJ)": 11.68, "r²SCAN-D4": 11.39, "B2GP-PLYP-D3(BJ)": 12.17}, "agreement": "They agree on its sign, and span 0.78 eV (6% of ωB97M-V's).", "of_which_eV": {"zero-point": -0.19, "spin–orbit": 0.08}, "dissociation_energy_of_Ir(C5Me5)(cod)⁺_into_these_in_ωB97M-V_eV": 5.82}, {"dissociative attachment": "e⁻ + Ir(C5Me5)(cod) → Ir(cod)⁻ + C5Me5", "eV": {"ωB97M-V": 4.81, "PBE0-D3(BJ)": 4.56, "r²SCAN-D4": 4.23, "B2GP-PLYP-D3(BJ)": 5.03}, "agreement": "They agree on its sign, and span 0.80 eV (17% of ωB97M-V's).", "of_which_eV": {"zero-point": -0.26, "spin–orbit": 0.05}}, {"dissociative attachment": "e⁻ + Ir(C5Me5)(cod) → Ir(cod) + C5Me5⁻", "eV": {"ωB97M-V": 3.93, "PBE0-D3(BJ)": 3.79, "r²SCAN-D4": 3.63, "B2GP-PLYP-D3(BJ)": 4.15}, "agreement": "They agree on its sign, and span 0.52 eV (13% of ωB97M-V's).", "of_which_eV": {"zero-point": -0.26, "spin–orbit": 0.08}}, {"ion pair": "e⁻ + Ir(C5Me5)(cod) → Ir(cod)⁺ + C5Me5⁻ + e⁻", "eV": {"ωB97M-V": 9.77, "PBE0-D3(BJ)": 9.58, "r²SCAN-D4": 9.44, "B2GP-PLYP-D3(BJ)": 9.93}, "agreement": "They agree on its sign, and span 0.49 eV (5% of ωB97M-V's).", "of_which_eV": {"zero-point": -0.19, "spin–orbit": 0.1}}]}, {"parts": [{"species": "Ir(C5Me5)", "name": "(pentamethylcyclopentadienyl)iridium", "spins": {"Ir(C5Me5)": "triplet", "Ir(C5Me5)⁺": "doublet", "Ir(C5Me5)⁻": "quartet"}, "in_ωB97M-V_eV": {"adiabatic ionisation energy": 5.66, "adiabatic electron affinity": 0.89}}, {"species": "cod", "name": "1,5-cyclooctadiene", "spins": {"cod": "singlet", "cod⁺": "doublet"}, "in_ωB97M-V_eV": {"adiabatic ionisation energy": 8.54}, "notes": ["No form of cod⁻ was found that holds its electron and lies less than 1 eV above cod, in ωB97X-D3(BJ) and without zero-point energy."]}], "thresholds": [{"bond dissociation energy at 0 K": "Ir(C5Me5)(cod) → Ir(C5Me5) + cod", "eV": {"ωB97M-V": 5.21, "PBE0-D3(BJ)": 5.28, "r²SCAN-D4": 5.12, "B2GP-PLYP-D3(BJ)": 5.61}, "agreement": "They agree on its sign, and span 0.49 eV (9% of ωB97M-V's).", "of_which_eV": {"zero-point": -0.14, "spin–orbit": -0.07}}, {"dissociative ionisation": "e⁻ + Ir(C5Me5)(cod) → Ir(C5Me5)⁺ + cod + 2 e⁻", "eV": {"ωB97M-V": 10.86, "PBE0-D3(BJ)": 10.92, "r²SCAN-D4": 10.84, "B2GP-PLYP-D3(BJ)": 11.19}, "agreement": "They agree on its sign, and span 0.35 eV (3% of ωB97M-V's).", "of_which_eV": {"zero-point": -0.11, "spin–orbit": -0.03}, "dissociation_energy_of_Ir(C5Me5)(cod)⁺_into_these_in_ωB97M-V_eV": 4.65}, {"dissociative ionisation": "e⁻ + Ir(C5Me5)(cod) → Ir(C5Me5) + cod⁺ + 2 e⁻", "eV": {"ωB97M-V": 13.74, "PBE0-D3(BJ)": 13.62, "r²SCAN-D4": 13.36, "B2GP-PLYP-D3(BJ)": 14.13}, "agreement": "They agree on its sign, and span 0.77 eV (6% of ωB97M-V's).", "of_which_eV": {"zero-point": -0.2, "spin–orbit": -0.07}, "dissociation_energy_of_Ir(C5Me5)(cod)⁺_into_these_in_ωB97M-V_eV": 7.53}, {"dissociative attachment": "e⁻ + Ir(C5Me5)(cod) → Ir(C5Me5)⁻ + cod", "eV": {"ωB97M-V": 4.31, "PBE0-D3(BJ)": 4.43, "r²SCAN-D4": 4.21, "B2GP-PLYP-D3(BJ)": 4.76}, "agreement": "They agree on its sign, and span 0.55 eV (13% of ωB97M-V's).", "of_which_eV": {"zero-point": -0.17, "spin–orbit": 0.03}}, {"ion pair": "e⁻ + Ir(C5Me5)(cod) → Ir(C5Me5)⁻ + cod⁺ + e⁻", "eV": {"ωB97M-V": 12.85, "PBE0-D3(BJ)": 12.77, "r²SCAN-D4": 12.45, "B2GP-PLYP-D3(BJ)": 13.29}, "agreement": "They agree on its sign, and span 0.84 eV (7% of ωB97M-V's).", "of_which_eV": {"zero-point": -0.23, "spin–orbit": 0.03}}]}], "notes": ["In ωB97M-V the lowest dissociative ionisation here is e⁻ + Ir(C5Me5)(cod) → Ir(C5Me5)⁺ + cod + 2 e⁻, at 10.86 eV. Another is lower in PBE0-D3(BJ) and r²SCAN-D4.", "In ωB97M-V the lowest dissociative attachment here is e⁻ + Ir(C5Me5)(cod) → Ir(cod) + C5Me5⁻, at 3.93 eV. It's the lowest in the other methods too."]}, "structures": [{"species": "Ir(C5Me5)(cod)", "spin": "singlet", "in_ωB97X-D3(BJ)": {"parts": [{"part": "Ir", "count": 1, "Hirshfeld_charge_e": 0.19}, {"part": "C5Me5", "count": 1, "distances_Å": {"Ir–C": [2.186, 2.226, 2.23, 2.26, 2.266]}, "Hirshfeld_charge_e": 0.05}, {"part": "cod", "count": 1, "distances_Å": {"Ir–C": [2.089, 2.097, 2.099, 2.105]}, "Hirshfeld_charge_e": -0.24}], "angles_degrees": {"C5Me5–Ir–cod": [179]}, "zero_point_energy_eV": 11.142, "atoms_Å": "Ir 0.000 0.000 0.000; C -2.742 -0.705 -1.756; C -1.417 -0.001 -1.723; C -0.159 -0.537 -2.154; C 0.083 -1.892 -2.754; C 0.833 0.498 -1.959; C 2.283 0.415 -2.341; C 0.166 1.692 -1.489; C 0.817 3.024 -1.261; C -1.215 1.376 -1.329; C -2.294 2.317 -0.880; H -3.294 -0.470 -2.682; H -2.612 -1.795 -1.706; H -3.373 -0.407 -0.906; H -0.656 -2.622 -2.394; H 0.018 -1.859 -3.856; H 1.078 -2.272 -2.485; H 2.452 0.837 -3.346; H 2.633 -0.627 -2.352; H 2.915 0.971 -1.632; H 1.841 2.904 -0.878; H 0.257 3.622 -0.529; H 0.876 3.602 -2.199; H -2.747 2.834 -1.744; H -3.097 1.783 -0.354; H -1.898 3.082 -0.196; C -0.334 0.812 2.913; C 1.165 0.497 2.812; C 1.580 0.260 1.357; C 1.624 -1.061 0.775; C 1.228 -2.327 1.520; C -0.158 -2.193 2.165; C -1.028 -1.198 1.393; C -1.117 0.192 1.765; H -0.749 0.503 3.892; H -0.476 1.904 2.849; H 1.752 1.331 3.229; H 1.428 -0.381 3.423; H 2.323 0.973 0.977; H 2.404 -1.228 0.021; H 1.997 -2.609 2.265; H 1.201 -3.143 0.779; H -0.077 -1.880 3.218; H -0.658 -3.175 2.188; H -1.933 -1.634 0.952; H -2.085 0.678 1.583"}}, {"species": "Ir(C5Me5)(cod)⁺", "spin": "doublet", "⟨S²⟩_in_ωB97M-V": 0.75, "starts_relaxed": {"by the learned potential": 30, "by DFT": 2}, "in_ωB97X-D3(BJ)": {"parts": [{"part": "Ir", "count": 1, "Hirshfeld_charge_e": 0.26, "Hirshfeld_spin": 0.42}, {"part": "C5Me5", "count": 1, "distances_Å": {"Ir–C": [2.187, 2.187, 2.21, 2.233, 2.242]}, "Hirshfeld_charge_e": 0.47, "Hirshfeld_spin": 0.3}, {"part": "cod", "count": 1, "distances_Å": {"Ir–C": [2.162, 2.18, 2.182, 2.19]}, "Hirshfeld_charge_e": 0.28, "Hirshfeld_spin": 0.28}], "angles_degrees": {"C5Me5–Ir–cod": [165]}, "zero_point_energy_eV": 11.159, "atoms_Å": "Ir 0.000 0.000 0.000; C -2.810 -0.372 -1.705; C -1.447 0.250 -1.620; C -0.228 -0.290 -2.179; C -0.090 -1.604 -2.880; C 0.835 0.648 -1.915; C 2.265 0.518 -2.351; C 0.253 1.810 -1.283; C 0.965 3.080 -0.939; C -1.150 1.569 -1.113; C -2.137 2.551 -0.565; H -3.331 -0.039 -2.617; H -2.747 -1.468 -1.735; H -3.433 -0.093 -0.843; H -0.822 -2.336 -2.512; H -0.264 -1.469 -3.960; H 0.916 -2.026 -2.753; H 2.412 0.999 -3.331; H 2.561 -0.536 -2.447; H 2.948 0.998 -1.637; H 2.044 2.920 -0.812; H 0.568 3.529 -0.017; H 0.833 3.811 -1.753; H -2.420 3.266 -1.356; H -3.057 2.059 -0.222; H -1.715 3.129 0.269; C -0.572 1.128 2.763; C 0.952 0.927 2.810; C 1.539 0.571 1.449; C 1.763 -0.748 1.003; C 1.400 -1.999 1.778; C -0.003 -1.942 2.410; C -0.990 -1.141 1.571; C -1.266 0.227 1.763; H -1.017 0.984 3.764; H -0.794 2.168 2.478; H 1.427 1.853 3.167; H 1.227 0.151 3.537; H 2.145 1.352 0.980; H 2.545 -0.883 0.245; H 2.166 -2.194 2.550; H 1.450 -2.847 1.078; H 0.036 -1.528 3.427; H -0.390 -2.966 2.519; H -1.771 -1.722 1.066; H -2.245 0.583 1.428"}}], "notes_on_the_results": {"doubts": ["The methods disagree on the spin of Ir(C5Me5): the singlet is lower in B2GP-PLYP-D3(BJ), by up to 0.15 eV. The relaxed Ir(C5Me5) is taken as the triplet in every method."]}, "run_times": ["ωB97X-D3(BJ) relaxations of a neutral species, with its vibrations, and its single points in four functionals and with spin–orbit coupling, and its ions at that structure, its Hartree–Fock orbitals and its dipole in small fields, in PySCF (46 atoms): 5,941 s on 32 vCPUs (AMD EPYC).", "search over the ions' shapes, conformers and spins, with the learned potential OrbMol-v2, 5 runs (20 to 46 atoms): 44 to 647 s each on 4 vCPUs (AMD EPYC, Intel Xeon).", "ωB97X-D3(BJ) relaxations of a cation, with its vibrations, and its single points in four functionals and with spin–orbit coupling, in PySCF (46 atoms): 5,748 s on 32 vCPUs (AMD EPYC).", "ωB97X-D3(BJ) relaxations of an anion, in PySCF (46 atoms): 3,134 s on 32 vCPUs (AMD EPYC).", "ωB97X-D3(BJ) relaxations of a neutral species, with its vibrations, and its single points in four functionals and with spin–orbit coupling, and its ions at that structure, its Hartree–Fock orbitals and its dipole in small fields, in PySCF, 2 runs (21 to 26 atoms): 1,624 to 3,045 s each on 16 vCPUs (AMD EPYC).", "ωB97X-D3(BJ) relaxations of a cation, with its vibrations, and its single points in four functionals and with spin–orbit coupling, in PySCF, 2 runs (21 to 26 atoms): 530 to 1,542 s each on 16 vCPUs (AMD EPYC).", "ωB97X-D3(BJ) relaxations of an anion, with its vibrations, and its single points in four functionals and with spin–orbit coupling, in PySCF, 2 runs (21 to 26 atoms): 1,648 to 4,550 s each on 16 vCPUs (AMD EPYC).", "ωB97X-D3(BJ) relaxations of a neutral species, with its vibrations, and its single points in four functionals and with spin–orbit coupling, and its ions at that structure, its Hartree–Fock orbitals and its dipole in small fields, in PySCF, 2 runs (20 to 25 atoms): 596 to 2,127 s each on 8 vCPUs (AMD EPYC).", "ωB97X-D3(BJ) relaxations of a cation, with its vibrations, and its single points in four functionals and with spin–orbit coupling, in PySCF, 2 runs (20 to 25 atoms): 1,053 to 1,708 s each on 8 vCPUs (AMD EPYC).", "ωB97X-D3(BJ) relaxations of an anion, with its vibrations, and its single points in four functionals and with spin–orbit coupling, in PySCF (25 atoms): 1,566 s on 8 vCPUs (AMD EPYC).", "ωB97X-D3(BJ) relaxations of an anion, in PySCF (20 atoms): 167 s on 8 vCPUs (AMD EPYC)."]}